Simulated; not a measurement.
{"formula": "La11Cu4Al9", "space_group": "Cmmm", "property": "Bader charges", "method": {"name": "r²SCAN, with Bader's analysis of the density", "program": "our DFT code", "known_error": "In our tests on over 100 crystals, our DFT code's and VASP's mean charges of an element differed by 0.01 e in the median, and by about 0.3 e at most, in perchlorates, where our DFT code's match a calculation with all the electrons."}, "notes": ["Sites are numbered by element in the order of the structure's list, and are given only where an element's atoms differ by 0.05 e or more.", "A Bader charge is not an oxidation state: in a salt it's usually smaller, and in an alloy it also counts how the atoms share the space.", "Our own script averages the atoms' charges, and gives any maximum of the density on a bond between two like atoms of a non-metal or metalloid to those atoms.", "Electrons between the atoms, as in an electride, count as an atom's unless the density has a maximum there."], "structure": {"cell": {"a": 14.54, "b": 21.867, "c": 3.829}, "sites": [["La", "2a", 0, 0, 0], ["La", "4g", 0.3093, 0, 0], ["La", "4i", 0, 0.1629, 0], ["La", "4i", 0, 0.3735, 0], ["La", "8p", 0.2335, 0.1779, 0], ["Cu", "8q", 0.1576, 0.3968, 0.5], ["Al", "2c", 0.5, 0, 0.5], ["Al", "8q", 0.0979, 0.2709, 0.5], ["Al", "8q", 0.1543, 0.0683, 0.5]], "relaxed_in": "r²SCAN", "starting_structure": "a calculated one from the Alexandria database"}, "values": {"mean_charges_e": {"La": 1.11, "Cu": -1.11, "Al": -0.87}, "charges_of_unlike_sites_e": {"La1": 1.07, "La2": 1.26, "La3": 1.06, "La4": 1.25, "La5": 1.01, "Al1": -0.73, "Al2": -0.89, "Al3": -0.88}, "mean_basin_volumes_Å3": {"La": 24.7, "Cu": 21.5, "Al": 27.9}}, "ground_state": {"method": "r²SCAN", "program": "our DFT code", "energy_above_hull_meV_per_atom": 48, "magnetic_order": "none"}, "run_times": {"this_property": ["Our DFT code, r²SCAN single point with Bader charges (24 atoms, 168 k-points): 30 s on 16 vCPUs (Intel Xeon)."]}}